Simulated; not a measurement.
{"subject": "A step of wet etching: the Si–C bond of Si(OSiH₃)(OH)₂–CH₃, attacked in water by HF, with 3 further water molecules", "context": "The cluster is a free molecule that stands for one site of a low-k organosilicate, with no lattice to hold it. The etchant is met in dilute HF. Clusters and etchants are crossed systematically, so this needn't be a workable etch, and one step's rate isn't a film's etch rate.", "cluster_smiles": "O[Si:1](O)(O[SiH3])[CH3:2]", "etchant_smiles": "[FH:3]", "numbered_atoms": "1 is the centre, 2 leaves it, and 3 or an atom like it attacks. Protons on N, O, S and halogens are free to move, so the names are of the starting forms.", "total_charge": 0, "method": {"search": "A learned potential (OrbMol-v2), with a correction for the solvent that we fitted to DFT, searched at random for the complexes, intermediates and saddles, with protons passing directly or by way of the other molecules. It kept only paths on which the named etchant breaks the named bond, though a water may bind the centre too, and which leave the cluster's other bonds whole. So an attack by another of the molecules, on another bond or on a capping group may be faster. Most of that search ran on a quicker network that we taught to copy the potential, which then refined the lowest. All structures are closed shells, so no path by way of radicals, or of the solid's own electrons and holes, was searched.", "structures_and_vibrations": "B3LYP-D4 in PySCF, in a C-PCM continuum of water with SMD's radii (but at least 2 Å for metals), then converged the lowest candidates, followed each saddle downhill to both its ends by relaxations in short steps, and gave the vibrations, by differences of its forces. Its basis is def2-SVP on H to F, and def2-TZVP on heavier atoms without the main groups' f functions, with diffuse functions on N, chalcogens and halogens. Every structure, vibration and energy here is from DFT or beyond. ", "energies": "Final energies are single points by PySCF, in the def2-TZVPD basis with density fitting, in SMD's continuum of water at 25 °C, with SMD18's radii for Br and I and at least 2 Å for each metal. Elements past Kr have def2's scalar-relativistic core potentials, and there is no other relativity, no spin–orbit coupling and no counterpoise correction. The second continuum is C-PCM, with 1.2 times the van der Waals radii (1.32 Å for H, and at least 2.4 Å for metals) and no surface tensions. The values in a vacuum are on the same structures. There most ions with two or more negative charges don't bind their last electrons, which only the basis holds in. CCSD(T) is a composite estimate of its basis limit in a vacuum, with ωB97M-V's solvation energy added: Hartree–Fock in quadruple zeta, MP2's correlation extrapolated from triple and quadruple zeta (both by PySCF), and Psi4's DLPNO-CCSD(T) less its local MP2 in triple zeta, with its normal cut-offs, but for a tight one on pairs and looser ones on triples. The bases are jun-cc-pV(n+d)Z for H, B to F and Al to Cl, cc-pwCVnZ for the d block, and aug-cc-pwCVnZ less its highest diffuse shell for the heavier p block, with core potentials from Cu on. The d block's outer cores and the heavier p block's d shells are correlated, and other cores are frozen. On 14 small reactions of ours, the local approximation was 0.014 eV (0.6% of their mean size) from canonical CCSD(T) on average, and at most 0.04 eV (3%), and bound every complex a little too weakly.", "charges_and_bond_orders": "Charges, Wiberg's bond orders (both in intrinsic atomic orbitals) and frontier levels are ωB97M-V's in SMD. Atoms are numbered by their lines in that point's own structure, and angles are in degrees.", "free_energies": "A free energy adds to each method's energy the zero-point and thermal terms of a rigid rotor and harmonic oscillator, with Grimme's free-rotor entropy for soft modes, at 1 mol/L. Each state is the lowest arrangement that was found for it, with no symmetry number or entropy of conformers, so values are for one bond. Changes of conformer and of hydrogen bonds, the moves of protons away from an intermediate's centre or within the reactants' and products' complexes, and a metal's uptake of water are all taken to be fast.", "barriers_and_rates": "The barrier is the largest rise in free energy along the path, from the separate reactants, their complex, or any intermediate that is reached before that rise's top. B3LYP-D4, with estimated thermal terms, judges which minima off the path are so reached. But where such a minimum seemed deep enough to raise the barrier, and its way in lay within about 30 kJ/mol of that top, ωB97M-V at 25 °C settles it for all methods. Every method's barrier is along the path that is lowest by ωB97M-V, which needn't be its own lowest. Rates are Eyring's, with no tunnelling or recrossing. The continuum is that of pure water at 25 °C at every temperature, which is a rough stand-in for a hot or concentrated bath, and its own entropy is counted in the energy. Bringing molecules together costs a gas's entropy here, so a barrier from the separate reactants probably grows too fast with temperature, by roughly 15 kJ/mol in 100 K, and these rates give no reliable activation energy."}, "known_errors": "These calculations missed their check against measurements, in every method. On 31 measured rates of molecules in water, ωB97M-V's barriers are 13 kJ/mol (17%) off on average, which is over a hundredfold in rate. It orders 49 of 53 clearly different pairs of molecules' rates rightly, but its differences are about as far off as the measured ones are large. Against 19 etch rates of Si, Ge and their compounds, each taken as one site's barrier, it's 27 kJ/mol (30%) off, and orders only 16 of 21 clear pairs rightly, so it doesn't predict selectivities. Its 22 activation energies are 30 kJ/mol (51%) too low on average. No molecule tested an oxidation, fluoride's attack on Si, or any bond of Si or Ge but Si–O, and nothing tested HfO₂, ZrO₂, a low-k film or any III–V compound but AlN. In our own tests, three new searches in place of the one, with an earlier and less thorough way of following them up, moved 102 barriers by 4 kJ/mol (6%) on average, 13 of them by over 10, and by at most 26. Converging and vibrating the structures again in a triple-zeta basis on every atom moved 21 smaller cases' barriers by 1.2 kJ/mol (1.4%) on average, and by at most 4. The forces leave out the grid's response. Adding it, on a finer grid, moved 34 structures' free energies by 0.3 kJ/mol on average (0.4% of a typical barrier), and by at most 3.", "separate_reactants": {"about": "The zero of every level is the cluster alone at 1 mol/L, and the etchant together with its waters at 1 mol/L, each in the continuum.", "cluster": {"centre": "Si2", "centre's_charge": 1.86, "centre's_neighbours": [{"atoms": "Si2–C1", "group": "CH₃, which leaves", "length_ang": 1.839, "bond_order": 0.8, "charge": -0.94}, {"atoms": "Si2–O3", "group": "OH", "length_ang": 1.648, "bond_order": 0.75, "charge": -0.91, "hydrogen_bonds_accepted": 0, "angle_from_the_leaving_atom": 107}, {"atoms": "Si2–O4", "group": "OH", "length_ang": 1.653, "bond_order": 0.74, "charge": -0.92, "hydrogen_bonds_accepted": 0, "angle_from_the_leaving_atom": 114}, {"atoms": "Si2–O5", "group": "O(Si)", "length_ang": 1.635, "bond_order": 0.72, "charge": -1.02, "hydrogen_bonds_accepted": 0, "angle_from_the_leaving_atom": 112}], "highest_filled_eV": -10.98, "lowest_empty_eV": 0.73}, "etchant_with_its_waters": {"molecules": "HF + 3 H₂O", "highest_filled_eV": -11.694}}, "mechanism": "associative: the centre takes a new group, and the bond breaks afterwards", "lowest_path_found": [{"point": "the reactants' complex", "molecules": "Si₂CH₈O₃ + HF + 3 H₂O", "free_energy_at_25_C_kJ_per_mol": {"ωB97M-V": 18.7, "PBE0-D3(BJ)": 13.9, "r²SCAN-D4": 12.7, "LC-ωPBE-D3(BJ)": 18.9, "CCSD(T)": 22.3, "ωB97M-V in C-PCM": 21.4}, "energy_without_thermal_terms_by_ωB97M-V_kJ_per_mol": -36.6, "centre": "Si2", "centre's_charge": 1.84, "centre's_neighbours": [{"atoms": "Si2–C6", "group": "CH₃, which leaves", "length_ang": 1.841, "bond_order": 0.81, "charge": -0.94}, {"atoms": "Si2–O1", "group": "OH", "length_ang": 1.654, "bond_order": 0.72, "charge": -0.9, "hydrogen_bonds_accepted": 1, "angle_from_the_leaving_atom": 113}, {"atoms": "Si2–O3", "group": "OH", "length_ang": 1.641, "bond_order": 0.78, "charge": -0.93, "hydrogen_bonds_accepted": 0, "angle_from_the_leaving_atom": 108}, {"atoms": "Si2–O4", "group": "O(Si)", "length_ang": 1.639, "bond_order": 0.71, "charge": -1.02, "hydrogen_bonds_accepted": 0, "angle_from_the_leaving_atom": 110}]}, {"point": "saddle 1", "what": "Between the two ends of its descents, Si2–F7 forms, H11 moves from F7 to O1, H19 moves from O1 to O10, H20 moves from O9 to O4 and H24 moves from O10 to O9.", "unstable_mode_per_cm": "167i", "that_mode_mostly_changes": ["Si2–F7"], "free_energy_at_25_C_kJ_per_mol": {"ωB97M-V": 113.6, "PBE0-D3(BJ)": 114.4, "r²SCAN-D4": 109.0, "LC-ωPBE-D3(BJ)": 113.2, "CCSD(T)": 126.1, "ωB97M-V in C-PCM": 129.2}, "energy_without_thermal_terms_by_ωB97M-V_kJ_per_mol": 55.6, "centre": "Si2", "centre's_charge": 1.82, "centre's_neighbours": [{"atoms": "Si2–C6", "group": "CH₃, which leaves", "length_ang": 1.845, "bond_order": 0.8, "charge": -0.93}, {"atoms": "Si2–O1", "group": "OH", "length_ang": 1.674, "bond_order": 0.68, "charge": -0.87, "hydrogen_bonds_accepted": 2, "angle_from_the_leaving_atom": 115}, {"atoms": "Si2–O3", "group": "OH", "length_ang": 1.65, "bond_order": 0.76, "charge": -0.91, "hydrogen_bonds_accepted": 0, "angle_from_the_leaving_atom": 118}, {"atoms": "Si2–O4", "group": "O(Si)", "length_ang": 1.697, "bond_order": 0.62, "charge": -0.99, "hydrogen_bonds_accepted": 1, "angle_from_the_leaving_atom": 104}, {"atoms": "Si2–F7", "group": "F", "length_ang": 2.407, "bond_order": 0.15, "charge": -0.81, "hydrogen_bonds_accepted": 0, "angle_from_the_leaving_atom": 89}], "other_changing_bonds": [{"atoms": "O9–H24", "length_ang": 1.102, "bond_order": 0.53}, {"atoms": "O10–H24", "length_ang": 1.356, "bond_order": 0.3}]}, {"point": "intermediate 1", "what": "an adduct", "molecules": "Si₂CH₉O₃F + 3 H₂O", "free_energy_at_25_C_kJ_per_mol": {"ωB97M-V": 43.2, "PBE0-D3(BJ)": 48.8, "r²SCAN-D4": 44.3, "LC-ωPBE-D3(BJ)": 47.6, "CCSD(T)": 47.6, "ωB97M-V in C-PCM": 41.8}, "energy_without_thermal_terms_by_ωB97M-V_kJ_per_mol": -17.3, "centre": "Si2", "centre's_charge": 1.84, "centre's_neighbours": [{"atoms": "Si2–C6", "group": "CH₃, which leaves", "length_ang": 1.86, "bond_order": 0.78, "charge": -0.93}, {"atoms": "Si2–O1", "group": "OH", "length_ang": 1.679, "bond_order": 0.69, "charge": -0.88, "hydrogen_bonds_accepted": 1, "angle_from_the_leaving_atom": 118}, {"atoms": "Si2–O3", "group": "OH", "length_ang": 1.669, "bond_order": 0.71, "charge": -0.9, "hydrogen_bonds_accepted": 0, "angle_from_the_leaving_atom": 121}, {"atoms": "Si2–O4", "group": "OH(Si)", "length_ang": 2.007, "bond_order": 0.31, "charge": -0.85, "hydrogen_bonds_accepted": 0, "angle_from_the_leaving_atom": 88}, {"atoms": "Si2–F7", "group": "F", "length_ang": 1.703, "bond_order": 0.52, "charge": -0.64, "hydrogen_bonds_accepted": 0, "angle_from_the_leaving_atom": 98}], "imaginary_modes_counted_as_real_per_cm": ["4i"]}, {"point": "saddle 2", "what": "Between the two ends of its descents, Si2–C6 breaks, H21 moves from O10 to C6, H23 moves from O4 to O9 and H24 moves from O9 to O10.", "unstable_mode_per_cm": "1252i", "that_mode_mostly_changes": ["O10–H21", "C6–H21"], "free_energy_at_25_C_kJ_per_mol": {"ωB97M-V": 162.5, "PBE0-D3(BJ)": 161.4, "r²SCAN-D4": 146.2, "LC-ωPBE-D3(BJ)": 164.0, "CCSD(T)": 172.4, "ωB97M-V in C-PCM": 170.2}, "energy_without_thermal_terms_by_ωB97M-V_kJ_per_mol": 106.8, "centre": "Si2", "centre's_charge": 1.87, "centre's_neighbours": [{"atoms": "Si2–C6", "group": "CH₄, which leaves", "length_ang": 2.067, "bond_order": 0.43, "charge": -0.88}, {"atoms": "Si2–O1", "group": "OH", "length_ang": 1.668, "bond_order": 0.73, "charge": -0.9, "hydrogen_bonds_accepted": 0, "angle_from_the_leaving_atom": 126}, {"atoms": "Si2–O3", "group": "OH", "length_ang": 1.671, "bond_order": 0.72, "charge": -0.9, "hydrogen_bonds_accepted": 0, "angle_from_the_leaving_atom": 114}, {"atoms": "Si2–O4", "group": "O(Si)", "length_ang": 1.724, "bond_order": 0.56, "charge": -1.02, "hydrogen_bonds_accepted": 1, "angle_from_the_leaving_atom": 87}, {"atoms": "Si2–F7", "group": "F", "length_ang": 1.716, "bond_order": 0.5, "charge": -0.64, "hydrogen_bonds_accepted": 0, "angle_from_the_leaving_atom": 84}], "other_changing_bonds": [{"atoms": "C6–H21", "length_ang": 1.33, "bond_order": 0.46}, {"atoms": "O10–H21", "length_ang": 1.321, "bond_order": 0.33}], "other_imaginary_modes_counted_as_real_per_cm": ["54i"]}, {"point": "the products' complex", "molecules": "Si₂H₅O₃F + CH₄ + 3 H₂O", "free_energy_at_25_C_kJ_per_mol": {"ωB97M-V": -95.0, "PBE0-D3(BJ)": -89.2, "r²SCAN-D4": -99.0, "LC-ωPBE-D3(BJ)": -89.4, "CCSD(T)": -98.4, "ωB97M-V in C-PCM": -92.7}, "energy_without_thermal_terms_by_ωB97M-V_kJ_per_mol": -139.4, "centre": "Si2", "centre's_charge": 2.0, "centre's_neighbours": [{"atoms": "Si2–C6", "group": "CH₄, which leaves", "length_ang": 4.058, "bond_order": 0, "charge": -0.67}, {"atoms": "Si2–O1", "group": "OH", "length_ang": 1.61, "bond_order": 0.81, "charge": -0.94, "hydrogen_bonds_accepted": 0}, {"atoms": "Si2–O3", "group": "OH", "length_ang": 1.623, "bond_order": 0.76, "charge": -0.91, "hydrogen_bonds_accepted": 1}, {"atoms": "Si2–O4", "group": "O(Si)", "length_ang": 1.608, "bond_order": 0.74, "charge": -1.02, "hydrogen_bonds_accepted": 0}, {"atoms": "Si2–F7", "group": "F", "length_ang": 1.613, "bond_order": 0.61, "charge": -0.59, "hydrogen_bonds_accepted": 0}], "imaginary_modes_counted_as_real_per_cm": ["58i"]}], "barrier": {"at_25_C_kJ_per_mol": {"ωB97M-V": 162.5, "PBE0-D3(BJ)": 161.4, "r²SCAN-D4": 146.2, "LC-ωPBE-D3(BJ)": 164.0, "CCSD(T)": 172.4, "ωB97M-V in C-PCM": 170.2}, "range_over_the_methods_kJ_per_mol": 26.2, "that_range_as_percent_of_ωB97M-V's_barrier": 16, "by_ωB97M-V_it_runs": "from the separate reactants to saddle 2", "its_parts_by_ωB97M-V_kJ_per_mol": {"energy_in_a_vacuum": 111.8, "the_continuum": -5.0, "zero_point_energy": 3.1, "thermal_enthalpy": -1.0, "minus_T_times_entropy": 53.6}, "the_same_rise_by_the_structures'_B3LYP-D4_kJ_per_mol": 183.9}, "rates": [{"celsius": 25, "barrier_by_ωB97M-V_kJ_per_mol": 162.5, "log10_of_the_rate_per_second_with_1_mol_per_L_of_etchant": {"ωB97M-V": -15.7, "PBE0-D3(BJ)": -15.5, "r²SCAN-D4": -12.8, "LC-ωPBE-D3(BJ)": -15.9, "CCSD(T)": -17.4, "ωB97M-V in C-PCM": -17.0}, "log10_of_the_dilute_rate_constant_from_the_separate_reactants_by_ωB97M-V_L_per_mol_s": -15.7}, {"celsius": 80, "barrier_by_ωB97M-V_kJ_per_mol": 172.8, "log10_of_the_rate_per_second_with_1_mol_per_L_of_etchant": {"ωB97M-V": -12.7, "PBE0-D3(BJ)": -12.5, "r²SCAN-D4": -10.3, "LC-ωPBE-D3(BJ)": -12.9, "CCSD(T)": -14.2, "ωB97M-V in C-PCM": -13.8}}], "another_path": {"mechanism": "associative: the centre takes a new group, and the bond breaks afterwards", "points": ["the reactants' complex", {"point": "saddle 3", "what": "Between the two ends of its descents, Si2–F7 forms and H19 moves from F7 to O8.", "unstable_mode_per_cm": "165i", "that_mode_mostly_changes": ["Si2–F7", "F7–H19"], "free_energy_at_25_C_kJ_per_mol": {"ωB97M-V": 70.1, "PBE0-D3(BJ)": 72.3, "r²SCAN-D4": 63.0, "LC-ωPBE-D3(BJ)": 75.0, "CCSD(T)": 79.2, "ωB97M-V in C-PCM": 74.9}, "energy_without_thermal_terms_by_ωB97M-V_kJ_per_mol": 6.3, "centre": "Si2", "centre's_charge": 1.81, "centre's_neighbours": [{"atoms": "Si2–C6", "group": "CH₃, which leaves", "length_ang": 1.855, "bond_order": 0.8, "charge": -0.92}, {"atoms": "Si2–O1", "group": "OH", "length_ang": 1.68, "bond_order": 0.7, "charge": -0.88, "hydrogen_bonds_accepted": 1, "angle_from_the_leaving_atom": 119}, {"atoms": "Si2–O3", "group": "OH", "length_ang": 1.68, "bond_order": 0.7, "charge": -0.87, "hydrogen_bonds_accepted": 1, "angle_from_the_leaving_atom": 118}, {"atoms": "Si2–O4", "group": "O(Si)", "length_ang": 1.7, "bond_order": 0.62, "charge": -1.04, "hydrogen_bonds_accepted": 0, "angle_from_the_leaving_atom": 101}, {"atoms": "Si2–F7", "group": "F", "length_ang": 2.144, "bond_order": 0.23, "charge": -0.64, "hydrogen_bonds_accepted": 1, "angle_from_the_leaving_atom": 86}], "other_changing_bonds": [{"atoms": "F7–H19", "length_ang": 1.328, "bond_order": 0.26}, {"atoms": "O8–H19", "length_ang": 1.077, "bond_order": 0.57}]}, {"point": "intermediate 2", "what": "an adduct", "molecules": "Si₂CH₈O₃F⁻ + H₃O⁺ + 2 H₂O", "free_energy_at_25_C_kJ_per_mol": {"ωB97M-V": 65.1, "PBE0-D3(BJ)": 63.7, "r²SCAN-D4": 56.5, "LC-ωPBE-D3(BJ)": 67.1, "CCSD(T)": 71.4, "ωB97M-V in C-PCM": 70.8}, "energy_without_thermal_terms_by_ωB97M-V_kJ_per_mol": -7.1, "centre": "Si2", "centre's_charge": 1.81, "centre's_neighbours": [{"atoms": "Si2–C6", "group": "CH₃, which leaves", "length_ang": 1.875, "bond_order": 0.77, "charge": -0.93}, {"atoms": "Si2–O1", "group": "OH", "length_ang": 1.702, "bond_order": 0.67, "charge": -0.87, "hydrogen_bonds_accepted": 1, "angle_from_the_leaving_atom": 121}, {"atoms": "Si2–O3", "group": "OH", "length_ang": 1.698, "bond_order": 0.68, "charge": -0.87, "hydrogen_bonds_accepted": 1, "angle_from_the_leaving_atom": 119}, {"atoms": "Si2–O4", "group": "O(Si)", "length_ang": 1.815, "bond_order": 0.48, "charge": -0.99, "hydrogen_bonds_accepted": 1, "angle_from_the_leaving_atom": 94}, {"atoms": "Si2–F7", "group": "F", "length_ang": 1.771, "bond_order": 0.46, "charge": -0.68, "hydrogen_bonds_accepted": 0, "angle_from_the_leaving_atom": 93}]}, {"point": "saddle 4", "what": "Between the two ends of its descents, Si2–C6 breaks and H24 moves from O10 to C6.", "unstable_mode_per_cm": "1246i", "that_mode_mostly_changes": ["O10–H24", "C6–H24"], "free_energy_at_25_C_kJ_per_mol": {"ωB97M-V": 165.8, "PBE0-D3(BJ)": 162.9, "r²SCAN-D4": 147.6, "LC-ωPBE-D3(BJ)": 167.8, "CCSD(T)": 175.5, "ωB97M-V in C-PCM": 170.5}, "energy_without_thermal_terms_by_ωB97M-V_kJ_per_mol": 101.9, "centre": "Si2", "centre's_charge": 1.88, "centre's_neighbours": [{"atoms": "Si2–C6", "group": "CH₄, which leaves", "length_ang": 2.063, "bond_order": 0.43, "charge": -0.88}, {"atoms": "Si2–O1", "group": "OH", "length_ang": 1.679, "bond_order": 0.7, "charge": -0.87, "hydrogen_bonds_accepted": 1, "angle_from_the_leaving_atom": 126}, {"atoms": "Si2–O3", "group": "OH", "length_ang": 1.668, "bond_order": 0.72, "charge": -0.9, "hydrogen_bonds_accepted": 0, "angle_from_the_leaving_atom": 115}, {"atoms": "Si2–O4", "group": "O(Si)", "length_ang": 1.731, "bond_order": 0.56, "charge": -1.02, "hydrogen_bonds_accepted": 1, "angle_from_the_leaving_atom": 87}, {"atoms": "Si2–F7", "group": "F", "length_ang": 1.697, "bond_order": 0.51, "charge": -0.64, "hydrogen_bonds_accepted": 0, "angle_from_the_leaving_atom": 84}], "other_changing_bonds": [{"atoms": "C6–H24", "length_ang": 1.33, "bond_order": 0.46}, {"atoms": "O10–H24", "length_ang": 1.325, "bond_order": 0.33}]}, "the products' complex"], "barrier_at_25_C_kJ_per_mol": {"ωB97M-V": 165.8, "PBE0-D3(BJ)": 162.9, "r²SCAN-D4": 147.6, "LC-ωPBE-D3(BJ)": 167.8, "CCSD(T)": 175.5, "ωB97M-V in C-PCM": 170.5}}, "net_reaction": {"about": "That bond's reaction with the neutral reagent, between separate molecules in the continuum with no explicit water, each at 1 mol/L but for water, which is pure. Against eight measured equilibria, ωB97M-V's net reactions are 28 kJ/mol (109%) too favourable for the four in which HF replaces a borate's OH, and 6 (47%) off on average for the rest. Against the NBS tables (Wagman et al., J. Phys. Chem. Ref. Data 11, Suppl. 2, 1982), ωB97M-V in SMD hydrates a lone HF 14 kJ/mol (43%) too weakly, and a water 4 kJ/mol (16%) too strongly, which by itself makes the side with HF too high.", "smiles": "C[Si](O)(O)O[SiH3] + F >> C + O[Si](O)(F)O[SiH3]", "free_energy_at_25_C_kJ_per_mol": {"ωB97M-V": -132.0, "PBE0-D3(BJ)": -125.2, "r²SCAN-D4": -138.4, "LC-ωPBE-D3(BJ)": -126.3, "CCSD(T)": -134.4, "ωB97M-V in C-PCM": -138.0}, "energy_without_thermal_terms_by_ωB97M-V_kJ_per_mol": -128.7}, "other_saddles_or_held_points": {"about": "These are the structures' own B3LYP-D4 energies, with no thermal terms, above the reactants' complex. None is on the paths above.", "list": [{"between": ["the reactants' complex", "an adduct"], "is_a_saddle": true, "energy_kJ_per_mol": 72.5, "changing_bonds_ang": ["Si–F 1.89", "O–H 1.58", "F–H 1.50", "O–H 1.26", "O–H 1.17"]}, {"between": ["the products' complex", "an adduct"], "is_a_saddle": true, "energy_kJ_per_mol": 169.4, "changing_bonds_ang": ["Si–C 2.05", "C–H 1.35", "O–H 1.30"]}]}, "starts_in_the_search": 8337, "series": ["Si–CH₃, with OH or OSiH₃ on the centre, in which what changes is the number of OSiH₃ groups on the centre", "Si(OSiH₃)(OH)₂–CH₃ with each etchant"], "structures_ang": {"the separate cluster": ["C -0.397 -0.706 -1.971", "Si 0.187 -0.639 -0.228", "O 1.637 -1.423 -0.179", "O -0.876 -1.294 0.856", "O 0.368 0.902 0.288", "Si 0.000 2.008 1.450", "H -0.552 -1.749 -2.290", "H -1.351 -0.166 -2.078", "H 0.341 -0.245 -2.646", "H 2.095 -1.509 0.671", "H -1.137 -2.221 0.750", "H 0.542 1.575 2.761", "H 0.614 3.298 1.059", "H -1.471 2.168 1.558"], "the reactants' complex": ["O -0.808 0.664 -0.699", "Si -1.240 -0.315 0.563", "O -0.469 -1.760 0.457", "O -0.769 0.512 1.897", "Si 0.362 0.814 3.048", "C -3.053 -0.627 0.627", "F 2.196 -1.730 0.079", "O 0.016 -0.528 -3.028", "O 1.520 2.143 -0.600", "O 2.402 -0.160 -1.692", "H -0.617 0.238 -1.569", "H 0.509 -1.779 0.344", "H -0.315 1.408 4.224", "H 1.371 1.769 2.525", "H 1.042 -0.444 3.443", "H -3.312 -1.262 1.489", "H -3.604 0.322 0.719", "H -3.393 -1.134 -0.290", "H 2.309 -1.030 -0.715", "H -0.264 -1.447 -3.172", "H -0.149 -0.075 -3.871", "H 0.627 1.731 -0.528", "H 1.808 2.289 0.314", "H 2.206 0.730 -1.288", "H 1.624 -0.330 -2.278"], "saddle 1": ["O -0.340 1.079 -1.029", "Si -0.425 0.979 0.640", "O 0.352 2.167 1.481", "O 0.658 -0.304 0.885", "Si 2.124 -0.389 1.670", "C -2.022 0.337 1.306", "F -1.558 2.999 -0.013", "O 2.172 0.494 -2.177", "O 0.059 -2.421 -0.549", "O -0.887 -1.180 -2.436", "H -0.833 1.906 -1.238", "H -0.111 3.005 1.287", "H 2.622 -1.768 1.462", "H 3.084 0.584 1.103", "H 1.944 -0.131 3.117", "H -1.901 0.078 2.370", "H -2.297 -0.585 0.768", "H -2.841 1.061 1.206", "H -0.797 -0.271 -2.046", "H 0.287 -1.657 0.075", "H -1.839 -1.328 -2.560", "H 2.256 -0.456 -2.005", "H -0.598 -2.982 -0.099", "H -0.410 -1.950 -1.427", "H 1.302 0.731 -1.793"], "intermediate 1": ["O -0.399 0.783 -1.510", "Si -0.313 1.815 -0.188", "O 1.186 2.364 0.298", "O 0.300 0.173 0.789", "Si 1.794 -0.085 1.515", "C -1.768 1.891 0.967", "F -0.664 3.206 -1.106", "O 1.247 -1.352 -1.989", "O -1.349 -1.778 0.885", "O -0.270 -3.376 -0.994", "H -0.671 1.222 -2.331", "H 1.427 3.245 -0.022", "H 1.737 -1.480 2.014", "H 2.891 0.044 0.537", "H 1.982 0.838 2.653", "H -2.321 0.939 0.958", "H -2.463 2.700 0.699", "H -1.422 2.056 2.000", "H -0.379 -0.598 0.821", "H -2.227 -1.497 0.584", "H 0.333 -2.698 -1.396", "H 1.380 -1.385 -2.948", "H 0.674 -0.561 -1.833", "H -1.021 -2.424 0.200", "H 0.316 -4.041 -0.602"], "saddle 2": ["O 0.779 0.983 -1.101", "Si 0.137 1.028 0.438", "O 0.778 2.083 1.565", "O 1.154 -0.266 0.951", "Si 2.050 -0.533 2.302", "C -1.465 -0.081 1.126", "F -1.072 2.151 -0.032", "O -1.703 0.468 -3.318", "O 1.067 -2.295 -0.925", "O -1.365 -1.193 -1.229", "H 0.316 1.549 -1.735", "H 0.366 2.958 1.588", "H 2.508 -1.944 2.250", "H 3.243 0.349 2.359", "H 1.248 -0.335 3.535", "H -1.360 -1.103 1.514", "H -2.513 0.188 0.931", "H -1.184 0.556 1.988", "H -1.445 -0.589 -2.018", "H 1.713 -2.147 -1.632", "H -1.247 -0.475 -0.126", "H -0.914 0.538 -3.880", "H 1.245 -1.587 -0.261", "H -0.493 -1.671 -1.302", "H -1.846 1.370 -2.988"], "the products' complex": ["O -1.254 1.226 2.092", "Si -0.052 0.163 1.958", "O 1.149 0.752 1.039", "O -0.532 -1.293 1.473", "Si -0.602 -2.754 0.727", "C -0.588 -0.269 -2.041", "F 0.491 -0.031 3.465", "O 2.877 -0.871 -0.136", "O 0.623 2.815 -0.759", "O -2.003 2.613 -0.035", "H -1.265 0.002 -1.219", "H 0.796 2.479 -1.652", "H -0.593 -3.814 1.763", "H 0.566 -2.923 -0.169", "H -1.854 -2.831 -0.058", "H -0.501 0.580 -2.735", "H -0.988 -1.143 -2.575", "H 0.403 -0.508 -1.632", "H 3.394 -1.393 0.498", "H 2.389 -1.531 -0.656", "H 1.807 0.126 0.615", "H -2.469 2.049 -0.672", "H 0.888 2.082 -0.158", "H -1.583 1.727 1.288", "H -1.099 2.744 -0.421"], "saddle 3": ["O 1.315 0.557 -0.219", "Si -0.303 0.667 -0.655", "O -1.416 -0.266 0.191", "O -0.601 2.108 0.195", "Si 0.288 3.302 0.870", "C -0.732 1.187 -2.383", "F 0.158 -1.249 -1.500", "O 0.682 -2.883 0.181", "O -1.786 -2.853 0.967", "O 1.734 -1.227 1.907", "H 1.806 -0.081 -0.759", "H -1.885 0.266 0.852", "H 1.284 3.853 -0.087", "H -0.633 4.394 1.273", "H 1.015 2.830 2.078", "H -0.026 1.971 -2.705", "H -0.710 0.372 -3.117", "H -1.737 1.640 -2.381", "H 0.486 -2.178 -0.609", "H 1.156 -2.341 0.897", "H -0.248 -3.058 0.546", "H -1.787 -1.917 0.644", "H -2.404 -3.329 0.392", "H 1.667 -0.446 1.312", "H 2.678 -1.318 2.111"], "intermediate 2": ["O 0.902 1.544 0.082", "Si -0.394 0.848 0.938", "O -0.163 -0.596 1.800", "O -0.754 -0.147 -0.536", "Si -1.755 0.109 -1.818", "C -2.075 1.677 0.967", "F 0.156 1.735 2.369", "O 2.782 0.110 -1.226", "O 1.090 -1.799 -1.131", "O 1.128 -2.890 1.178", "H 2.126 0.722 -0.794", "H 0.078 -0.413 2.721", "H -1.345 -0.825 -2.896", "H -1.652 1.501 -2.326", "H -3.172 -0.161 -1.469", "H -2.189 2.355 0.105", "H -2.231 2.272 1.877", "H -2.883 0.930 0.900", "H 0.655 -2.082 1.510", "H 2.926 0.465 -2.117", "H 1.380 2.188 0.627", "H 1.872 -1.140 -1.234", "H 0.299 -1.169 -0.897", "H 1.236 -2.334 -0.269", "H 1.983 -2.901 1.637"], "saddle 4": ["O -0.477 -0.969 1.427", "Si 0.168 0.537 1.059", "O -0.290 1.850 1.981", "O -1.024 0.868 -0.151", "Si -1.955 2.184 -0.478", "C 1.593 0.942 -0.376", "F 1.501 0.182 2.048", "O -1.230 -1.277 -1.923", "O 1.184 -3.120 1.134", "O 1.297 -1.558 -1.056", "H -1.310 -1.157 0.968", "H 0.243 2.004 2.774", "H -2.992 2.403 0.561", "H -1.132 3.414 -0.606", "H -2.631 1.923 -1.774", "H 1.428 1.912 0.136", "H 1.340 1.158 -1.423", "H 2.666 0.753 -0.232", "H 1.311 -2.245 -0.333", "H -1.281 -0.459 -1.376", "H 0.518 -2.455 1.431", "H 0.694 -3.952 1.045", "H -1.321 -0.977 -2.840", "H 1.304 -0.349 -0.516", "H 0.397 -1.613 -1.482"]}, "run_times": ["search by a learned potential (OrbMol-v2) plus a model of solvation (25 atoms): 733 s on 32 vCPUs (AMD EPYC).", "convergence of saddles, with the descents to their ends, by B3LYP-D4 in C-PCM water, in PySCF, 6 runs (25 atoms): 365 to 686 s each on 8 vCPUs (AMD EPYC, Intel Xeon).", "relaxation of the lowest candidates by B3LYP-D4 in C-PCM water, in PySCF, 5 runs (25 atoms): 39 to 476 s each on 8 vCPUs (AMD EPYC, Intel Xeon).", "vibrations by B3LYP-D4 in C-PCM water, in PySCF, 8 runs (25 atoms): 568 to 915 s each on 16 vCPUs (AMD EPYC, Intel Xeon).", "search by a learned potential (OrbMol-v2) plus a model of solvation, 3 runs (11 to 14 atoms): 97 to 238 s each on 16 vCPUs (AMD EPYC, Intel Xeon).", "relaxation of the lowest candidates by B3LYP-D4 in C-PCM water, in PySCF, 5 runs (2 to 14 atoms): 12 to 236 s each on 4 vCPUs (AMD EPYC).", "vibrations by B3LYP-D4 in C-PCM water, in PySCF, 5 runs (2 to 14 atoms): 7 to 393 s each on 4 vCPUs (AMD EPYC).", "search by a learned potential (OrbMol-v2) plus a model of solvation, 2 runs (2 to 5 atoms): 11 to 12 s each on 4 vCPUs (AMD EPYC).", "def2-TZVPD single points in PySCF, in four functionals in SMD water, and in ωB97M-V also in C-PCM and a vacuum, 13 runs (2 to 25 atoms): 11 to 760 s each on 4 vCPUs (AMD EPYC)."]}